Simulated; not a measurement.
{"formula": "Mo2B3", "space_group": "Cmcm", "property": "relaxed structure and formation energy", "method": {"name": "r²SCAN", "program": "dft", "known_error": "On alloys and other crystals with few anions or none in our tests, it missed measured formation enthalpies by 0.05 eV per atom and volumes by 1.5% on average. Its competing phases and elements may have used one too. Put on one zero, their energies agreed within 0.13 meV per atom in nine of ten, but about one magnetic run in fifty ended in another state."}, "notes": ["A learned potential took the relaxation's first steps, and DFT finished it. No distortion of lower symmetry was looked for, except any that an order of spins or orbitals brings, so the crystal may be unstable against one.", "The hull is built from a list of measured and predicted phases of these elements, in the same method. Most of those were relaxed by a learned potential and then loosely by DFT, which in a few left the potential's cell as it was.", "In our tests the cohesive energies of 22 transition metals missed by 0.4 eV per atom on average, and a compound carries its elements' errors in proportion.", "The states at the Fermi level are averaged over about 0.1 eV.", "A label such as Mo1 counts that element's sites, in the structure's order.", "The formation energy is relative to bcc Mo and α-rhombohedral B.", "Our list of phases has no other structure of this formula, so none was compared."], "structure": {"cell": {"a": 3.193, "b": 19.1, "c": 3.067}, "sites": [["Mo", "4c", 0, 0.0704, 0.25], ["Mo", "4c", 0, 0.8, 0.25], ["B", "4c", 0, 0.3835, 0.25], ["B", "4c", 0, 0.4771, 0.25], ["B", "4c", 0, 0.6698, 0.25]], "relaxed_in": "r²SCAN", "before_relaxation": {"source": "a guess, made by putting other elements into another crystal's structure, and relaxing or resizing it with learned potentials", "space_group": "Cmcm", "cell": {"a": 3.154, "b": 19.261, "c": 3.077}, "sites": [["Mo", "4c", 0, 0.07, 0.25], ["Mo", "4c", 0, 0.7997, 0.25], ["B", "4c", 0, 0.3828, 0.25], ["B", "4c", 0, 0.4766, 0.25], ["B", "4c", 0, 0.6689, 0.25]]}}, "values": {"formation_energy_eV_per_atom": -0.391, "energy_above_hull_meV_per_atom": 89, "cohesive_energy_eV_per_atom": 6.36, "band_gap_eV": 0.0, "states_at_fermi_level_per_eV_per_atom": 0.39, "unenhanced_sommerfeld_coefficient_mJ_per_K2_per_mol_of_atoms": 0.91, "density_g_per_cm3": 7.97, "volume_Å3_per_atom": 9.35, "magnetic_order": "none", "dimensions_of_bonding": 3, "is_polar": false, "nearest_neighbours_Å": {"B–B": 1.77, "Mo–B": 2.26}, "neighbours": {"Mo1": "12 B (4 at 2.38, 6 at 2.39 and 2 at 2.48 Å) and 8 Mo at 2.91 to 3.19 Å", "Mo2": "7 B (2 at 2.26, 4 at 2.29 and 1 at 2.49 Å) and 10 Mo at 2.91 to 3.19 Å", "B1": "3 B (1 at 1.79 and 2 at 1.84 Å) and 6 Mo (2 at 2.26 and 4 at 2.38 Å)", "B2": "3 B (2 at 1.77 and 1 at 1.79 Å) and 6 Mo at 2.39 Å", "B3": "2 B at 1.84 Å (113° apart) and 7 Mo (4 at 2.29, 2 at 2.48 and 1 at 2.49 Å)"}, "lowest_mixture_of_other_formulas": [{"formula": "MoB2", "space_group": "R-3m", "share_of_atoms": 0.6, "formation_energy_eV_per_atom": -0.449, "structure_is_from": "the Materials Project"}, {"formula": "MoB", "space_group": "I4_1/amd", "share_of_atoms": 0.4, "formation_energy_eV_per_atom": -0.525, "structure_is_from": "the Materials Project"}], "energy_above_that_mixture_meV_per_atom": 89}, "notes_on_the_results": {"notes": ["The relaxed crystal is itself among the listed phases, one built by analogy with a form of Cr₂B₃.", "No lower state came from starting with parallel spins."]}, "run_times": {"relaxation_and_ground_state": ["The learned potential PET-MAD, first guess at the structure, which DFT may not use (10 atoms): 14 s on 4 vCPUs (AMD EPYC).", "r²SCAN single point, 5 runs (10 atoms): from 7 s (336 k-points, light settings) to 15 s (960 k-points) on 4 vCPUs (AMD EPYC), summing to 56 s.", "r²SCAN relaxation (10 atoms, 384 k-points, 7 steps): 7 s on 16 vCPUs (AMD EPYC).", "r²SCAN single point with band energies (10 atoms, 528 k-points, bands at 418 k-points): 9 s on 16 vCPUs (AMD EPYC).", "Together these used 8.9 vCPU-minutes."]}}